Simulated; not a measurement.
{"formula": "Re4Si7", "space_group": "Cm", "property": "relaxed structure and ground state", "method": {"name": "PBEsol", "program": "dft", "in_general": "The crystal is relaxed with density functional theory in a plane-wave PAW code, using PBEsol, a GGA functional, with spin. DFT starts from a learned potential's guess (PET-MAD or PET-OMat) where that lies near the starting structure, and from the starting structure too where the guess goes far. A few collinear magnetic orders are tried wherever a moment survives, and the relaxation keeps the starting symmetry unless such an order lowers it. All this is at 0 K, for perfectly ordered crystals, without zero-point energy, spin–orbit coupling, a Hubbard U or long-range dispersion forces.", "caveats": ["The semiconductor called ReSi₂ lacks an eighth of that Si. This is Re₄Si₇, with those vacancies ordered."]}, "values": {"volume_Å3_per_atom": 13.59, "density_g_per_cm3": 10.46, "formation_energy_eV_per_atom": -0.492, "band_gap_eV": 0.0, "magnetic_order": "none"}, "structure": {"cell": {"a": 23.077, "b": 3.13, "c": 8.286, "beta": 92.69}, "sites": [["Re", "2a", 0, 0, 0], ["Re", "2a", 0.1162, 0, 0.8595], ["Re", "2a", 0.2455, 0, 0.7405], ["Re", "2a", 0.3712, 0, 0.6071], ["Re", "2a", 0.4967, 0, 0.4792], ["Re", "2a", 0.622, 0, 0.3689], ["Re", "2a", 0.7459, 0, 0.257], ["Re", "2a", 0.8704, 0, 0.1141], ["Si", "2a", 0.0379, 0, 0.2843], ["Si", "2a", 0.0777, 0, 0.5746], ["Si", "2a", 0.1739, 0, 0.1253], ["Si", "2a", 0.2032, 0, 0.4507], ["Si", "2a", 0.3284, 0, 0.3126], ["Si", "2a", 0.3426, 0, 0.8916], ["Si", "2a", 0.4524, 0, 0.1846], ["Si", "2a", 0.5299, 0, 0.7791], ["Si", "2a", 0.5825, 0, 0.0736], ["Si", "2a", 0.6635, 0, 0.6768], ["Si", "2a", 0.7604, 0, 0.9711], ["Si", "2a", 0.7895, 0, 0.5462], ["Si", "2a", 0.9153, 0, 0.4146], ["Si", "2a", 0.9252, 0, 0.7899]], "relaxed_in": "PBEsol", "starting_structure": "a calculated one from the Materials Project", "before_relaxation": {"space_group": "Cm", "cell": {"a": 23.299, "b": 3.159, "c": 8.344, "beta": 92.85}, "sites": [["Re", "2a", 0, 0, 0], ["Re", "2a", 0.1162, 0, 0.8603], ["Re", "2a", 0.2461, 0, 0.7404], ["Re", "2a", 0.3714, 0, 0.6063], ["Re", "2a", 0.4967, 0, 0.479], ["Re", "2a", 0.6219, 0, 0.3702], ["Re", "2a", 0.746, 0, 0.2569], ["Re", "2a", 0.8705, 0, 0.114], ["Si", "2a", 0.0378, 0, 0.2848], ["Si", "2a", 0.0777, 0, 0.5751], ["Si", "2a", 0.1742, 0, 0.1253], ["Si", "2a", 0.2032, 0, 0.4507], ["Si", "2a", 0.3285, 0, 0.3119], ["Si", "2a", 0.3433, 0, 0.8905], ["Si", "2a", 0.4525, 0, 0.1844], ["Si", "2a", 0.5306, 0, 0.7798], ["Si", "2a", 0.5824, 0, 0.0745], ["Si", "2a", 0.6639, 0, 0.6784], ["Si", "2a", 0.7619, 0, 0.9712], ["Si", "2a", 0.7896, 0, 0.5455], ["Si", "2a", 0.9153, 0, 0.4139], ["Si", "2a", 0.9261, 0, 0.7871]]}}, "notes_on_the_results": {"notes": ["Relaxed Re₄Si₇: space group Cm, 22 atoms in the primitive cell, 13.59 Å³ per atom, 10.46 g/cm³", "Neighbours: Re1, Re3, Re4 and Re7 have 8 Si at 2.39 to 2.59 Å and 4 Re at 2.97 to 3.19 Å. Re2 and Re5 have 8 Si at 2.47 to 2.60 Å and 4 Re at 2.97 to 3.19 Å. Re6 has 10 Si at 2.51 to 2.86 Å and 4 Re (1 at 3.05, 1 at 3.07 and 2 at 3.13 Å). Re8 has 9 Si at 2.48 to 3.02 Å and 4 Re (2 at 3.13, 1 at 3.16 and 1 at 3.18 Å). Si1, Si4 and Si9 have 5 Re at 2.47 to 2.57 Å and 5 Si at 2.53 to 2.75 Å. Si2 has 5 Re (1 at 2.48, 2 at 2.53 and 2 at 2.56 Å) and 5 Si (1 at 2.53, 2 at 2.59 and 2 at 2.63 Å). Si3 has 5 Re (2 at 2.50, 1 at 2.52 and 2 at 2.86 Å) and 5 Si (2 at 2.64, 1 at 2.75 and 2 at 2.88 Å). Si5, Si7, Si10, Si12 and Si13 have 5 Re at 2.47 to 2.68 Å and 4 Si at 2.62 to 2.68 Å. Si6 has 4 Re (3 at 2.48 and 1 at 2.51 Å) and 4 Si (2 at 2.57 and 2 at 2.64 Å). Si8 has 5 Re (2 at 2.53, 1 at 2.57 and 2 at 2.59 Å) and 5 Si (2 at 2.59, 1 at 2.67 and 2 at 2.88 Å). Si11 has 4 Re (1 at 2.41, 2 at 2.48 and 1 at 2.75 Å) and 4 Si (2 at 2.57 and 2 at 2.88 Å). Si14 has 4 Re (1 at 2.39, 2 at 2.47 and 1 at 3.02 Å) and 4 Si (2 at 2.64 and 2 at 2.88 Å).", "Formation energy: −0.492 eV per atom, from hcp Re (space group P6_3/mmc) and Si (space group Fd-3m).", "Magnetism: no moments. No lower state came from starting with parallel spins.", "Band gap (PBEsol): none, as the valence and conduction bands overlap, by at least 0.19 eV. The density of states at the Fermi level, averaged over about 0.1 eV, is 0.06 per eV per atom."]}, "run_times": {"this_calculation": ["The learned potential PET-MAD, first guess at the structure, which DFT may not use (22 atoms): 14 s on 4 vCPUs (AMD EPYC).", "PBEsol single point, 2 runs (22 atoms): 16 s (144 k-points, light settings) and 25 s (40 k-points, spin-polarised) on 4 vCPUs (AMD EPYC).", "PBEsol single point, 3 runs (22 atoms): from 10 s (144 k-points, spin-polarised, light settings) to 28 s (400 k-points) on 16 vCPUs, summing to 55 s.", "PBEsol relaxation (22 atoms, 144 k-points, 7 steps): 18 s on 16 vCPUs (AMD EPYC).", "PBEsol single point with band energies, 3 runs (22 atoms, 225 k-points): from 21 s (bands at 24 k-points) to 79 s (bands at 301 k-points) on 16 vCPUs, summing to 2.2 min.", "Together these used 58 vCPU-minutes."]}}